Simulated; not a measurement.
{"series": "Permittivity and gap: anatase TiO₂ with 1 Sn for Ti in 8 formula units, as a (hkl) film at +2% biaxial strain", "what_changes": "the film's plane", "about": "These values are gathered from the members' own records, and the series may have further members that aren't given here. A pair of members is compared in the methods that have both. The methods disagree on it if two put it in opposite orders, each by more than any stated margin, and it's otherwise too close to tell if one is within that margin. Signs are counted likewise. A percentage is null where the mean size is within the margin. Agreement between methods doesn't show that they're right.", "quantities": [{"quantity": "1000 over the static permittivity normal to the film", "methods_and_checks": ["DFT in VASP at 0 K, in small ordered cells, from structures that the learned potential PET-MAD proposed. Each functional has its own relaxations. A ferroelectric cell's permittivity is that of one frozen domain. So a dopant or strain that makes it more polar can lower it here, and yet raise it at room temperature, by bringing the Curie point nearer. No such permittivity has a check against measurements. Of the checks against measurements that bear on such cells, r²SCAN+rVV10 passed 1 and missed 4, as the members' records say. It missed the check of changes with doping and alloying. A doped cell is one arrangement in one shape of cell, either of which can decide the sign of a change."], "members": [{"member": "(001)", "note": "By formal charges, its ions' shifts give a polarisation in µC/cm² of 0.8 in r²SCAN+rVV10, 1.4 in PBEsol and 0 in the LDA. Its own record lists a doubt.", "r²SCAN+rVV10": 37.7, "PBEsol": 33.9, "LDA": 42.7}, {"member": "(101)", "note": "By formal charges, its ions' shifts give a polarisation in µC/cm² of 0.9 in r²SCAN+rVV10, 1.1 in PBEsol and 0.9 in the LDA.", "r²SCAN+rVV10": 23.1, "PBEsol": 21.5, "LDA": 26.2}], "agreement": {"margin": 0.5, "all methods": {"on_each_member's_sign": {"agree": 2, "disagree": 0}, "on_each_pair's_order": {"agree": 1, "disagree": 0}}, "PBEsol against r²SCAN+rVV10": {"on_each_member's_sign": {"agree": 2, "disagree": 0}, "on_each_pair's_order": {"agree": 1, "disagree": 0}, "mean_difference": -2.7, "mean_absolute_difference_as_percent_of_the_mean_size": 8.9, "mean_absolute_difference_in_changes_between_members_as_percent_of_their_mean_size": 15.1}, "LDA against r²SCAN+rVV10": {"on_each_member's_sign": {"agree": 2, "disagree": 0}, "on_each_pair's_order": {"agree": 1, "disagree": 0}, "mean_difference": 4.05, "mean_absolute_difference_as_percent_of_the_mean_size": 13.3, "mean_absolute_difference_in_changes_between_members_as_percent_of_their_mean_size": 13.0}}}, {"quantity": "1000 over the mean static permittivity", "methods_and_checks": ["DFT in VASP at 0 K, in small ordered cells, from structures that the learned potential PET-MAD proposed. Each functional has its own relaxations. A ferroelectric cell's permittivity is that of one frozen domain. So a dopant or strain that makes it more polar can lower it here, and yet raise it at room temperature, by bringing the Curie point nearer. No such permittivity has a check against measurements. Of the checks against measurements that bear on such cells, r²SCAN+rVV10 passed 1 and missed 4, as the members' records say. It missed the check of changes with doping and alloying. A doped cell is one arrangement in one shape of cell, either of which can decide the sign of a change."], "members": [{"member": "(001)", "note": "By formal charges, its ions' shifts give a polarisation in µC/cm² of 0.8 in r²SCAN+rVV10, 1.4 in PBEsol and 0 in the LDA. Its own record lists a doubt.", "r²SCAN+rVV10": 11.6, "PBEsol": 11.0, "LDA": 12.2}, {"member": "(101)", "note": "By formal charges, its ions' shifts give a polarisation in µC/cm² of 0.9 in r²SCAN+rVV10, 1.1 in PBEsol and 0.9 in the LDA.", "r²SCAN+rVV10": 16.2, "PBEsol": 12.5, "LDA": 19.0}], "agreement": {"margin": 0.4, "all methods": {"on_each_member's_sign": {"agree": 2, "disagree": 0}, "on_each_pair's_order": {"agree": 1, "disagree": 0}}, "PBEsol against r²SCAN+rVV10": {"on_each_member's_sign": {"agree": 2, "disagree": 0}, "on_each_pair's_order": {"agree": 1, "disagree": 0}, "mean_difference": -2.15, "mean_absolute_difference_as_percent_of_the_mean_size": 15.5, "mean_absolute_difference_in_changes_between_members_as_percent_of_their_mean_size": 67.4}, "LDA against r²SCAN+rVV10": {"on_each_member's_sign": {"agree": 2, "disagree": 0}, "on_each_pair's_order": {"agree": 1, "disagree": 0}, "mean_difference": 1.7, "mean_absolute_difference_as_percent_of_the_mean_size": 12.2, "mean_absolute_difference_in_changes_between_members_as_percent_of_their_mean_size": 47.8}}}, {"quantity": "the permittivity between fields of ±1 MV/cm normal to the film", "methods_and_checks": ["DFT in VASP at 0 K, in small ordered cells, from structures that the learned potential PET-MAD proposed. Each functional has its own relaxations. Of the checks against measurements that bear on such cells, r²SCAN+rVV10 passed none and missed 1, as the members' records say. A doped cell is one arrangement in one shape of cell, either of which can decide the sign of a change."], "members": [{"member": "(001)", "note": "Its own record lists a doubt.", "r²SCAN+rVV10": 26.5, "PBEsol": 29.4, "LDA": 23.4}, {"member": "(101)", "r²SCAN+rVV10": 43.1, "PBEsol": 46.1, "LDA": 38.0}], "agreement": {"margin": 1.1, "all methods": {"on_each_member's_sign": {"agree": 2, "disagree": 0}, "on_each_pair's_order": {"agree": 1, "disagree": 0}}, "PBEsol against r²SCAN+rVV10": {"on_each_member's_sign": {"agree": 2, "disagree": 0}, "on_each_pair's_order": {"agree": 1, "disagree": 0}, "mean_difference": 2.95, "mean_absolute_difference_as_percent_of_the_mean_size": 8.5, "mean_absolute_difference_in_changes_between_members_as_percent_of_their_mean_size": 0.6}, "LDA against r²SCAN+rVV10": {"on_each_member's_sign": {"agree": 2, "disagree": 0}, "on_each_pair's_order": {"agree": 1, "disagree": 0}, "mean_difference": -4.1, "mean_absolute_difference_as_percent_of_the_mean_size": 11.8, "mean_absolute_difference_in_changes_between_members_as_percent_of_their_mean_size": 12.0}}}, {"quantity": "the gap, in eV", "methods_and_checks": ["DFT in VASP at 0 K, in small ordered cells, from structures that the learned potential PET-MAD proposed. Each functional has its own relaxations, but for the hybrids and any G₀W₀, which are on the r²SCAN+rVV10 structures. Of the checks against measurements that bear on such cells, HSE06 passed 1 and missed none, as the members' records say. A doped cell is one arrangement in one shape of cell, either of which can decide the sign of a change."], "members": [{"member": "(001)", "note": "Its own record lists a doubt.", "r²SCAN+rVV10": 2.4, "PBEsol": 2.03, "LDA": 1.96, "HSE06": 3.57, "dielectric-dependent hybrid": 3.46}, {"member": "(101)", "r²SCAN+rVV10": 2.59, "PBEsol": 2.21, "LDA": 2.19, "HSE06": 3.76, "dielectric-dependent hybrid": 3.66}], "agreement": {"margin": 0.02, "all methods": {"on_each_member's_sign": {"agree": 2, "disagree": 0}, "on_each_pair's_order": {"agree": 1, "disagree": 0}}, "PBEsol against r²SCAN+rVV10": {"on_each_member's_sign": {"agree": 2, "disagree": 0}, "on_each_pair's_order": {"agree": 1, "disagree": 0}, "mean_difference": -0.375, "mean_absolute_difference_as_percent_of_the_mean_size": 15.0, "mean_absolute_difference_in_changes_between_members_as_percent_of_their_mean_size": 5.3}, "LDA against r²SCAN+rVV10": {"on_each_member's_sign": {"agree": 2, "disagree": 0}, "on_each_pair's_order": {"agree": 1, "disagree": 0}, "mean_difference": -0.42, "mean_absolute_difference_as_percent_of_the_mean_size": 16.8, "mean_absolute_difference_in_changes_between_members_as_percent_of_their_mean_size": 21.1}, "HSE06 against r²SCAN+rVV10": {"on_each_member's_sign": {"agree": 2, "disagree": 0}, "on_each_pair's_order": {"agree": 1, "disagree": 0}, "mean_difference": 1.17, "mean_absolute_difference_as_percent_of_the_mean_size": 46.9, "mean_absolute_difference_in_changes_between_members_as_percent_of_their_mean_size": 0.0}, "dielectric-dependent hybrid against r²SCAN+rVV10": {"on_each_member's_sign": {"agree": 2, "disagree": 0}, "on_each_pair's_order": {"agree": 1, "disagree": 0}, "mean_difference": 1.07, "mean_absolute_difference_as_percent_of_the_mean_size": 42.7, "mean_absolute_difference_in_changes_between_members_as_percent_of_their_mean_size": 5.3}}}]}